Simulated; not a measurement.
{"series": "Binding of L, with a charge of −1, to give Ni(II) with 2 × L, at a net charge of 0", "what_changes": "the ligand L", "about": "These values are gathered from the members' own records, and the series may have further members that aren't given here. A pair of members is compared in the methods that have both. The methods disagree on it if two put it in opposite orders, each by more than any stated margin, and it's otherwise too close to tell if one is within that margin. Signs are counted likewise. A percentage is null where the mean size is within the margin. Agreement between methods doesn't show that they're right.", "quantities": [{"quantity": "log₁₀ K of binding, with 12 outer waters", "methods_and_checks": ["Single points in def2-TZVPD and SMD water, with any CCSD(T) in a local approximation (DLPNO) and near its basis limit, on B3LYP-D4's structures and vibrations of the lowest forms that a learned potential proposed, at 25 °C. Any CCSD(T) has ωB97M-V's outer waters. All methods share their arrangements, which scatter by about 6 kJ/mol a solute, so small differences between members may be chance. Against 553 binding constants that were measured, or follow from measured constants, ωB97M-V's values with 12 outer waters were 2.5 powers of ten off on average (50% of their mean size), with a mean error of +1.8. The other methods' average misses were: PBE0-D3(BJ) 3.3, r²SCAN-D4 2.9, CCSD(T) 2.5 (on 131). Between like-charged cases that differ only in the ion or the ligand, the 2741 changes were off by 67% of their measured mean size, and 92% of the 1754 of a power of ten or more had the right sign. Within one oxidation state, the 2708 changes were off by 67% of their measured mean size, and 92% of the 1736 of a power of ten or more had the right sign. The check of ωB97M-V, whose marks were 2 powers of ten, 50% and 85%, was missed."], "members": [{"member": "5-aminotetrazolate, as CH₂N₅⁻", "note": "[Ni(CH₂N₅)(H₂O)₅]⁺ + CH₂N₅⁻ ⇌ [Ni(CH₂N₅)₂(H₂O)₄] + H₂O.", "ωB97M-V": 2.9, "PBE0-D3(BJ)": 3.6, "r²SCAN-D4": 3.4}, {"member": "acetate, as C₂H₃O₂⁻", "note": "[Ni(C₂H₃O₂)(H₂O)₅]⁺ + C₂H₃O₂⁻ ⇌ [Ni(C₂H₃O₂)₂(H₂O)₃] + 2 H₂O.", "ωB97M-V": 0.2, "PBE0-D3(BJ)": 0.7, "r²SCAN-D4": -0.1}, {"member": "acetylacetonate, as C₅H₇O₂⁻", "note": "[Ni(C₅H₇O₂)(H₂O)₄]⁺ + C₅H₇O₂⁻ ⇌ [Ni(C₅H₇O₂)₂(H₂O)₂] + 2 H₂O.", "ωB97M-V": 7.5, "PBE0-D3(BJ)": 7.9, "r²SCAN-D4": 8.3}, {"member": "bromide, as Br⁻", "note": "[NiBr(H₂O)₅]⁺ + Br⁻ ⇌ [NiBr₂(H₂O)₄] + H₂O.", "ωB97M-V": -2.2, "PBE0-D3(BJ)": -1.7, "r²SCAN-D4": -2.8}, {"member": "chloride, as Cl⁻", "note": "[NiCl(H₂O)₅]⁺ + Cl⁻ ⇌ [NiCl₂(H₂O)₄] + H₂O.", "ωB97M-V": -1.7, "PBE0-D3(BJ)": -0.6, "r²SCAN-D4": -1.0}, {"member": "fluoride, as F⁻", "note": "[NiF(H₂O)₅]⁺ + F⁻ ⇌ [NiF₂(H₂O)₄] + H₂O.", "ωB97M-V": -1.4, "PBE0-D3(BJ)": -1.7, "r²SCAN-D4": -1.0}, {"member": "glycinate, as C₂H₄NO₂⁻", "note": "[Ni(C₂H₄NO₂)(H₂O)₄]⁺ + C₂H₄NO₂⁻ ⇌ [Ni(C₂H₄NO₂)₂(H₂O)₂] + 2 H₂O.", "ωB97M-V": 3.8, "PBE0-D3(BJ)": 4.7, "r²SCAN-D4": 3.6}, {"member": "iodide, as I⁻", "note": "[NiI(H₂O)₅]⁺ + I⁻ ⇌ [NiI₂(H₂O)₄] + H₂O.", "ωB97M-V": -3.1, "PBE0-D3(BJ)": -2.2, "r²SCAN-D4": -2.5}, {"member": "nitrate, as NO₃⁻", "note": "[Ni(NO₃)(H₂O)₅]⁺ + NO₃⁻ ⇌ [Ni(NO₃)₂(H₂O)₄] + H₂O.", "ωB97M-V": 1.9, "PBE0-D3(BJ)": 1.8, "r²SCAN-D4": 2.0}, {"member": "peroxide, as HO₂⁻", "note": "[Ni(HO₂)(H₂O)₅]⁺ + HO₂⁻ ⇌ [Ni(HO₂)₂(H₂O)₄] + H₂O.", "ωB97M-V": 2.2, "PBE0-D3(BJ)": 2.7, "r²SCAN-D4": 2.5}, {"member": "phosphate, as H₂PO₄⁻", "note": "[Ni(H₂PO₄)(H₂O)₅]⁺ + H₂PO₄⁻ ⇌ [Ni(H₂PO₄)₂(H₂O)₄] + H₂O.", "ωB97M-V": -0.1, "PBE0-D3(BJ)": -0.5, "r²SCAN-D4": -1.3}, {"member": "silicate, as H₃SiO₄⁻", "note": "[Ni(H₃SiO₄)(H₂O)₅]⁺ + H₃SiO₄⁻ ⇌ [Ni(H₃SiO₄)₂(H₂O)₄] + H₂O.", "ωB97M-V": 0.6, "PBE0-D3(BJ)": 0.9, "r²SCAN-D4": 0.4}], "agreement": {"margin": 0.5, "all methods": {"on_each_member's_sign": {"agree": 9, "disagree": 0, "too_close_to_tell": 3}, "on_each_pair's_order": {"agree": 55, "disagree": 0, "too_close_to_tell": 11}}, "PBE0-D3(BJ) against ωB97M-V": {"on_each_member's_sign": {"agree": 10, "disagree": 0, "too_close_to_tell": 2}, "on_each_pair's_order": {"agree": 57, "disagree": 0, "too_close_to_tell": 9}, "mean_difference": 0.417, "mean_absolute_difference_as_percent_of_the_mean_size": 23.9, "mean_absolute_difference_in_changes_between_members_as_percent_of_their_mean_size": 16.1}, "r²SCAN-D4 against ωB97M-V": {"on_each_member's_sign": {"agree": 9, "disagree": 0, "too_close_to_tell": 3}, "on_each_pair's_order": {"agree": 57, "disagree": 0, "too_close_to_tell": 9}, "mean_difference": 0.075, "mean_absolute_difference_as_percent_of_the_mean_size": 21.4, "mean_absolute_difference_in_changes_between_members_as_percent_of_their_mean_size": 20.0}}}, {"quantity": "log₁₀ K of binding, with no outer waters", "methods_and_checks": ["Single points in def2-TZVPD and SMD water, with any CCSD(T) in a local approximation (DLPNO) and near its basis limit, on B3LYP-D4's structures and vibrations of the lowest forms that a learned potential proposed, at 25 °C. Each species' form was chosen by ωB97M-V, allowing for outer waters, and so needn't be its lowest without them, or in another method. Against 553 binding constants that were measured, or follow from measured constants, ωB97M-V's values with no outer waters were 9.3 powers of ten off on average (185% of their mean size), with a mean error of +9.3. Between like-charged cases that differ only in the ion or the ligand, the 2741 changes were off by 121% of their measured mean size, and 93% of the 1754 of a power of ten or more had the right sign. Within one oxidation state, the 2708 changes were off by 120% of their measured mean size, and 93% of the 1736 of a power of ten or more had the right sign. The check of ωB97M-V, whose marks were 2 powers of ten, 50% and 85%, was missed."]}, {"quantity": "the product's shortest bond from the centre to that ligand, in Å", "methods_and_checks": ["B3LYP-D4 in C-PCM water, with no outer waters. Each species' form was chosen by ωB97M-V, allowing for outer waters, and so needn't be its lowest without them, or in another method."], "members": [{"member": "5-aminotetrazolate, as CH₂N₅⁻", "note": "In [Ni(CH₂N₅)₂(H₂O)₄].", "B3LYP-D4": 2.036}, {"member": "acetate, as C₂H₃O₂⁻", "note": "In [Ni(C₂H₃O₂)₂(H₂O)₃].", "B3LYP-D4": 2.027}, {"member": "acetylacetonate, as C₅H₇O₂⁻", "note": "In [Ni(C₅H₇O₂)₂(H₂O)₂].", "B3LYP-D4": 2.018}, {"member": "bromide, as Br⁻", "note": "In [NiBr₂(H₂O)₄].", "B3LYP-D4": 2.55}, {"member": "chloride, as Cl⁻", "note": "In [NiCl₂(H₂O)₄].", "B3LYP-D4": 2.387}, {"member": "fluoride, as F⁻", "note": "In [NiF₂(H₂O)₄].", "B3LYP-D4": 1.97}, {"member": "glycinate, as C₂H₄NO₂⁻", "note": "In [Ni(C₂H₄NO₂)₂(H₂O)₂].", "B3LYP-D4": 2.067}, {"member": "iodide, as I⁻", "note": "In [NiI₂(H₂O)₄].", "B3LYP-D4": 2.782}, {"member": "nitrate, as NO₃⁻", "note": "In [Ni(NO₃)₂(H₂O)₄].", "B3LYP-D4": 2.094}, {"member": "peroxide, as HO₂⁻", "note": "In [Ni(HO₂)₂(H₂O)₄].", "B3LYP-D4": 2.02}, {"member": "phosphate, as H₂PO₄⁻", "note": "In [Ni(H₂PO₄)₂(H₂O)₄].", "B3LYP-D4": 2.069}, {"member": "silicate, as H₃SiO₄⁻", "note": "In [Ni(H₃SiO₄)₂(H₂O)₄].", "B3LYP-D4": 2.031}]}]}